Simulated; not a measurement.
{"material": "amorphous Ta₆₁Si₈Te₃₁ oxide", "family": "optical oxide films and glasses", "design": {"base": "Ta", "second": "Te", "second_percent": 31, "third": "Si", "third_percent": 8, "fourth": null, "fourth_percent": 0}, "nominal_atomic_percent": {"O": 69.74, "Si": 2.42, "Ta": 18.46, "Te": 9.38}, "method": "One cell of this glass, which learned potentials quenched from the melt and DFT then relaxed. One cell's values scatter about the glass's. Springs kept the hot anions from pairing. So fast a quench leaves more disorder than a real glass has, and the composition may really crystallise or unmix. VASP then calculated the cells in r²SCAN+rVV10 at one k-point, without spin. A cell counts as relaxed if no force is over 0.15 eV/Å. A learned potential proposes how the ions follow a strain or a field, and directions in which it slides are pinned. That can leave one cell's modulus a fifth too high. The moduli are Voigt's averages, an upper bound. Neighbours are counted within 1.32 times the cation's usual distance to its three nearest anions, and their means are over the cations. The mean bond length averages each kind of bond's median. The formation energy is from the elements' crystals and molecules, whose runs had their own cutoff and k-meshes, with no correction. The electrons' responses are plain r²SCAN's. The spectrum is of independent electrons on a finer mesh, with the empty bands raised by HSE06's shift. Tauc's line is fitted where α is 30,000 to 200,000 per cm, and no gap is given where it ends well below the cells' lowest transitions. The index is at 633 nm, from ε∞ in a finite field, with that spectrum's dispersion.", "check_against_measurements": {"summary": "Against measurements on dense films and bulk glasses of oxides and oxynitrides, this method's mean error, and its root-mean-square error in a change, were: density 1% low and 5% (45 cases); Young's modulus 18% low and 21% (29 cases); index 1% high and 3% (34 cases); dielectric constant κ 3% low and 37% (76 cases); Tauc gap 13% low and 23% (31 cases, and 1 with no value). Over amorphous materials of all sorts, they were 1% high and 2% for 50 bond lengths, and 1% high and 13% for 53 coordination numbers. No formation energy or thermal conductivity was compared.", "properties": {"density": {"bar": "met", "least_change_taken_as_resolved": "12%"}, "Young's modulus": {"bar": "missed, with an error in a change of 21% (23% among films), against a bar of 11% and 64% for predicting no change", "least_change_taken_as_resolved": "26%"}, "refractive index": {"bar": "missed, with an error in a change of 4.1% among films, against a bar of 3.5% and 19% for predicting no change", "least_change_taken_as_resolved": "7%"}, "dielectric constant κ": {"bar": "missed, with an error in a change of 37% (45% among films), against a bar of 15% and 90% for predicting no change", "least_change_taken_as_resolved": "57%"}, "Tauc gap": {"bar": "missed, with an error in a change of 23%, against a bar of 9% and 39% for predicting no change", "least_change_taken_as_resolved": "26%"}, "mean bond length": {"bar": "missed, with an error in a change of 2.7% among films, against a bar of 2% and 22% for predicting no change", "least_change_taken_as_resolved": "4%"}, "mean coordination number": {"bar": "missed, with an error in a change of 13% (15% among films), against a bar of 10% and 69% for predicting no change", "least_change_taken_as_resolved": "17%"}}}, "atoms_in_the_cell": {"O": 67, "Si": 2, "Ta": 18, "Te": 9}, "density_g_per_cm3": 6.409, "youngs_modulus_gpa": 64.559, "mean_coordination": 5.069, "mean_bond_length_angstrom": 1.951, "formation_energy_ev_per_atom": -2.446, "static_dielectric_constant": 18.189, "refractive_index": 2.059, "tauc_gap_ev": 4.03, "bulk_modulus_gpa": 49.34, "shear_modulus_gpa": 25.18, "electronic_dielectric_constant": 4.045, "hse06_gap_between_levels_at_gamma_ev": 3.875, "failures": [], "structure_from_the_learned_potential": {"cubic_cell_side_angstrom": 11.271, "positions_angstrom": {"O": [[8.162, 8.487, 10.87], [7.339, 6.408, 4.586], [7.945, 7.779, 7.393], [4.593, 10.949, 1.227], [11.174, 1.996, 0.685], [3.366, 5.342, 11.238], [6.044, 6.08, 8.543], [3.243, 3.496, 4.662], [8.685, 10.392, 8.506], [1.216, 2.804, 3.249], [10.903, 0.464, 3.115], [1.496, 11.112, 5.853], [5.224, 2.947, 2.467], [11.137, 9.121, 2.862], [5.127, 3.764, 10.4], [8.166, 9.012, 3.647], [2.522, 7.779, 1.143], [0.692, 6.682, 2.496], [1.461, 8.654, 4.889], [3.43, 1.068, 3.632], [4.188, 3.232, 7.716], [8.437, 5.738, 9.19], [2.919, 2.718, 0.911], [9.503, 6.155, 0.038], [5.336, 1.32, 6.008], [10.574, 8.601, 7.909], [3.405, 8.118, 10.115], [2.076, 10.445, 11.064], [7.287, 10.147, 6.156], [5.074, 5.444, 3.928], [0.879, 5.355, 4.854], [0.542, 7.785, 10.084], [8.756, 2.096, 2.159], [1.395, 9.924, 8.587], [3.759, 1.531, 10.121], [6.402, 1.647, 0.537], [8.592, 0.448, 4.242], [7.091, 3.774, 8.453], [2.94, 4.796, 2.472], [10.358, 4.171, 2.306], [5.352, 8.934, 3.272], [7.54, 4.102, 0.397], [7.773, 1.901, 6.366], [10.281, 3.767, 10.012], [6.04, 0.342, 3.639], [5.367, 8.617, 0.558], [2.758, 9.775, 2.445], [3.105, 7.215, 3.725], [7.322, 4.096, 3.339], [0.595, 5.544, 0.038], [1.176, 1.368, 9.572], [6.086, 1.397, 8.773], [3.859, 10.421, 5.209], [10.398, 2.604, 4.855], [4.34, 10.443, 9.993], [1.987, 5.764, 8.904], [6.897, 10.582, 10.527], [3.342, 0.082, 7.628], [9.937, 9.836, 5.422], [6.308, 4.152, 5.847], [6.382, 6.446, 11.041], [9.163, 6.76, 2.568], [9.142, 1.003, 10.465], [10.594, 9.998, 10.271], [9.062, 10.425, 1.472], [9.474, 4.394, 6.893], [10.361, 1.885, 8.01]], "Si": [[0.141, 9.078, 9.214], [6.506, 4.939, 4.449]], "Ta": [[5.831, 2.775, 7.314], [9.772, 10.241, 3.536], [7.136, 2.913, 1.78], [9.536, 2.656, 6.497], [7.055, 0.416, 5.228], [10.729, 2.215, 2.469], [10.556, 5.845, 1.653], [3.505, 9.375, 0.419], [8.844, 10.357, 10.924], [6.648, 4.833, 10.087], [2.215, 6.673, 10.417], [2.584, 0.066, 9.414], [4.554, 10.547, 3.093], [10.657, 1.946, 9.984], [5.59, 0.681, 10.401], [1.605, 8.283, 2.993], [3.4, 2.894, 2.79], [8.957, 9.348, 7.085]], "Te": [[3.267, 1.011, 5.771], [6.356, 8.242, 10.276], [1.321, 3.654, 5.129], [7.428, 7.489, 2.94], [10.512, 5.695, 9.775], [2.348, 9.493, 6.315], [3.19, 3.539, 10.468], [7.61, 5.86, 7.429], [4.103, 6.242, 2.479]]}}, "structure_relaxed_by_dft": {"cubic_cell_side_angstrom": 11.276, "positions_angstrom": {"O": [[8.158, 8.493, 10.909], [7.322, 6.431, 4.581], [8.009, 7.76, 7.419], [4.624, 10.964, 1.197], [11.144, 2.009, 0.682], [3.352, 5.344, 0.017], [6.074, 6.109, 8.564], [3.215, 3.454, 4.684], [8.711, 10.386, 8.518], [1.215, 2.795, 3.259], [10.929, 0.46, 3.112], [1.527, 11.109, 5.857], [5.208, 2.98, 2.467], [11.165, 9.139, 2.844], [5.114, 3.798, 10.427], [8.2, 8.987, 3.649], [2.475, 7.794, 1.119], [0.676, 6.681, 2.489], [1.458, 8.653, 4.864], [3.467, 1.048, 3.62], [4.18, 3.199, 7.698], [8.459, 5.728, 9.183], [2.9, 2.728, 0.921], [9.505, 6.168, 0.012], [5.333, 1.3, 6.015], [10.612, 8.612, 7.905], [3.395, 8.112, 10.113], [2.079, 10.478, 11.08], [7.308, 10.136, 6.158], [5.042, 5.465, 3.974], [0.886, 5.357, 4.812], [0.562, 7.79, 10.089], [8.746, 2.092, 2.193], [1.407, 9.953, 8.614], [3.76, 1.549, 10.15], [6.383, 1.672, 0.541], [8.626, 0.446, 4.277], [7.074, 3.798, 8.466], [2.922, 4.792, 2.512], [10.357, 4.174, 2.311], [5.41, 8.945, 3.274], [7.55, 4.112, 0.413], [7.766, 1.899, 6.368], [10.269, 3.779, 10.003], [6.072, 0.36, 3.617], [5.366, 8.627, 0.531], [2.819, 9.759, 2.43], [3.115, 7.231, 3.697], [7.301, 4.129, 3.335], [0.576, 5.542, 0.032], [1.169, 1.387, 9.583], [6.077, 1.4, 8.787], [3.868, 10.404, 5.21], [10.381, 2.621, 4.799], [4.326, 10.448, 9.98], [1.99, 5.707, 8.934], [6.901, 10.585, 10.54], [3.365, 0.127, 7.632], [9.966, 9.834, 5.42], [6.308, 4.143, 5.851], [6.399, 6.462, 11.054], [9.139, 6.76, 2.558], [9.125, 1.013, 10.475], [10.596, 9.989, 10.295], [9.069, 10.442, 1.497], [9.45, 4.374, 6.887], [10.354, 1.887, 8.003]], "Si": [[0.155, 9.09, 9.224], [6.492, 4.959, 4.467]], "Ta": [[5.843, 2.759, 7.328], [9.782, 10.25, 3.53], [7.129, 2.922, 1.799], [9.54, 2.639, 6.469], [7.065, 0.405, 5.234], [10.713, 2.219, 2.485], [10.541, 5.847, 1.64], [3.502, 9.383, 0.4], [8.845, 10.376, 10.942], [6.659, 4.837, 10.108], [2.207, 6.658, 10.427], [2.578, 0.087, 9.417], [4.586, 10.554, 3.068], [10.651, 1.953, 9.987], [5.582, 0.674, 10.427], [1.604, 8.276, 2.946], [3.382, 2.874, 2.807], [8.989, 9.346, 7.086]], "Te": [[3.292, 0.989, 5.8], [6.378, 8.243, 10.278], [1.296, 3.658, 5.123], [7.42, 7.498, 2.936], [10.502, 5.691, 9.759], [2.353, 9.471, 6.266], [3.185, 3.546, 10.499], [7.618, 5.865, 7.439], [4.099, 6.206, 2.496]]}}, "run_times": ["melt and quench on the learned potential PET-MAD-S 1.6 (with VASP's single points, to correct its pressure), 6 runs (96 to 99 atoms): 4,066 to 9,352 s each on 4 vCPUs (AMD EPYC, Intel Xeon).", "r²SCAN+rVV10 relaxation in VASP, 6 runs (96 to 99 atoms): 430 to 2,447 s each on 16 vCPUs (AMD EPYC, Intel Xeon).", "r²SCAN response to a field in VASP, 4 runs (96 to 99 atoms): 2,905 to 3,627 s each on 16 vCPUs (AMD EPYC).", "r²SCAN response to a field in VASP (again, by damped steps, as the Born charges had missed their sum rule), 2 runs (96 to 99 atoms): 2,623 to 4,790 s each on 16 vCPUs (AMD EPYC, Intel Xeon).", "r²SCAN+rVV10 force constants in VASP, 4 runs (96 to 99 atoms): 517 to 729 s each on 16 vCPUs (AMD EPYC, Intel Xeon).", "r²SCAN+rVV10 elastic constants in VASP, 6 runs (96 to 99 atoms): 1,337 to 2,616 s each on 16 vCPUs (AMD EPYC, Intel Xeon).", "HSE06 levels in VASP, 4 runs (96 to 99 atoms): 247 to 307 s each on 16 vCPUs (AMD EPYC).", "r²SCAN optical spectrum in VASP, 4 runs (96 to 99 atoms): 807 to 936 s each on 16 vCPUs (AMD EPYC)."]}